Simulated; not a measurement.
{"fragment": "Ta(HBr)NBr3", "formula": "TaHNBr4", "face": "ε-TaN(10-11)", "about": "Part of a network of reactions for the thermal atomic layer deposition of TaN on itself. The slab was cut from the crystal at rev-vdW-DF2's lattice (a = 5.210, c = 2.913 Å), and is 9.2 Å thick, with its lowest 58% of atoms held and N outermost. In rev-vdW-DF2 it had the lowest surface energy of 12 endings with the film's own formula, of 4 low-index faces that aren't polar, each in its smallest cell. In rev-vdW-DF2's tests of this slab with Cl, CO and an adatom, a finer k-mesh than the energies' moved an energy of adsorption by up to 0.02 eV (0.7%), a wider cell (where the site was the same) by 0.006 eV (0.3%), and more held layers by 0.03 eV (1.1%), where the percentages are of those energies' mean size. Vibrations are taken on a rigid slab, so by the reduced mass the stretch of a bond to one of its N, other than H's, can be a quarter or more too low. The film is taken to be this form of the crystal, though it may grow in another, or be amorphous.", "method": "Plane-wave PAW DFT. rev-vdW-DF2 made the structures and vibrations, from starts that learned potentials proposed, and r²SCAN+rVV10, optB88-vdW and RPBE are single points on those structures. optB88-vdW is close kin to rev-vdW-DF2, so their agreement shows little, and RPBE has no dispersion, so it binds large fragments too weakly. A star marks what is adsorbed. Each fragment is alone in its cell on a clean face, where a film that grows is crowded and rough. Energies are electronic, with no zero-point energy unless they say so. The slab is Ta48N48, with its lowest 56 atoms held, in a cell of 1.12 nm² by 27.5 Å, with a dipole correction. Its k-mesh is 2×2 shifted for structures and 3×3 shifted for energies, which are extrapolated from a Gaussian smearing of 0.2 eV. Each energy had a search for lower electronic states. rev-vdW-DF2's also tested for a magnet, and the other methods have spin only where it found one. Free molecules and solids were relaxed in rev-vdW-DF2 too, in cells and meshes of their own, and each method has one cutoff for them and the slab. Atoms count as bonded within 1.22 times the sum of their covalent radii plus 0.1 Å, and hollows of different stacking aren't told apart. Wavenumbers are with the slab held still, so by the reduced mass the stretch of a bond to one of its atoms is too low, by up to about half where that atom is much the lighter.", "search": "The learned potential PET-MAD relaxed 112 starts, which were made by docking it at random sites. It then tried 96 changes to the lowest. Another learned potential relaxed 144 more starts. DFT relaxed 4 of the proposed structures.", "known_errors": ["Against 9 binding energies of H, O and small molecules on Ru, Rh and Ir, derived from measurements, the mean absolute error was 0.33 eV (29% of the mean size) in rev-vdW-DF2, 0.49 (43%) in r²SCAN+rVV10, 0.33 (29%) in optB88-vdW and 0.29 (25%) in RPBE. In rev-vdW-DF2, all of them were too strong. RPBE's error is mostly that of NH₃ and two alkanes, which it binds too weakly or not at all. In rev-vdW-DF2, 7 differences between them of over 0.2 eV (0.61 on average) were 25% off, and 100% had the right sign. So rev-vdW-DF2 missed our pass mark (0.2 eV and 25%, with differences under 50% off and 85% right in sign). Trends between faces are barely tested. No measured case had a halogen, a precursor or a large ligand, or was on Mo or a compound.", "In all 26 whole reactions that were checked against tabulated enthalpies (of metal halides, carbonyls and RuO₄), all four methods put the way from the gaseous precursor to the film too far uphill, by a mean 1.6 to 1.9 eV a molecule (47% to 57% of the mean size). Their spread doesn't show this error, and how it's shared among the steps is unknown.", "A random 75 early fragments were searched again, about three times as hard and from another seed. In rev-vdW-DF2 that found a state over 0.1 eV lower (3% of a mean formation energy) in 6 of them, by at most 0.8 eV. The larger ones among them had had about 50 to 65 starts on PET-MAD, where later ones have 112."], "first_starts_that_became_something_else_on_PET-MAD": {"TaNBr2* + 2 Br* + H*": 32, "TaNBr3* + Br* + H*": 23, "Ta(HBr)NBr* + 2 Br*": 10, "TaNBr2* + HBr* + Br*": 9, "others": 31}, "formation_energy_eV": {"reaction": "Ta(solid) + 4 HBr(g) + NH3(g) → Ta(HBr)NBr3* + 3 H2(g)", "rev-vdW-DF2": -7.33, "r²SCAN+rVV10": -7.93, "optB88-vdW": -7.8, "RPBE": -5.14, "range": "2.79 eV, 40% of their mean size (0.60 eV without RPBE)", "signs": "agree"}, "in_rev-vdW-DF2": {"bonded": "Ta to 1 N and 2 Ta; Br to 1 Ta (×3); N to 2 Ta", "bonds_to_the_slab_Å": {"Ta1–N(s)": [2.04], "Ta1–Ta(s)": [2.81, 2.9], "Br4–Ta(s)": [2.77], "Br5–Ta(s)": [2.76], "Br6–Ta(s)": [2.64], "N7–Ta(s)": [2.11, 2.17]}, "own_bonds_Å": {"Ta1–Br2": 2.8, "Br2–H3": 1.45, "Ta1–Br4": 2.79, "Ta1–Br5": 2.73, "Ta1–Br6": 3.13, "Ta1–N7": 1.86}, "bader_charge_e": -1.3, "bader_charges_e": {"Ta1": 1.78, "Br2": -0.12, "H3": 0.16, "Br4": -0.59, "Br5": -0.56, "Br6": -0.61, "N7": -1.37}, "work_function_eV": {"clean": 4.28, "with_it": 3.77}, "d_band_centre_of_the_bonded_atoms_when_clean_eV": 0.88, "largest_move_of_a_slab_atom_Å": 0.15, "wavenumbers_cm-1": "21 41 46 57 71 73 77 85 97 110 128 132 144 164 182 225 366 383 456 770 2322", "poses_and_their_eV_above_it_on_the_structures_mesh": [["Ta to 1 N and 2 Ta; Br to 1 Ta (×3); N to 2 Ta", 0.0], ["Ta to 1 N and 2 Ta; Br to 1 Ta; Br to 2 Ta; N to 2 Ta", 0.55]], "structure_Å": "Ta1 0.00 0.00 1.56; Br2 0.13 -0.19 4.36; H3 1.45 -0.77 4.52; Br4 2.14 -1.74 1.96; Br5 -2.42 1.12 2.16; Br6 2.45 1.93 1.80; N7 -1.00 -1.24 0.59; Ta(s) 1.21 0.26 -0.96; Ta(s) -2.06 0.33 -0.46; N(s) -0.27 1.32 0.04; Ta(s) 3.34 -2.28 -0.48; Ta(s) 3.39 2.88 -0.47; Ta(s) -0.70 -2.34 -1.18"}, "doubts": ["Some of these results are doubtful; see the notes after them."], "notes_on_the_results": {"doubts": ["In DFT 1 of its 4 starts didn't stay whole, and the lowest of those became TaNBr3* + Br* + H*, so this minimum may be a high and short-lived one, whose energy is no guide to how strongly the face binds it."]}, "run_times": ["a search for a fragment's poses with the learned potential PET-MAD (103 atoms): 914 s on 16 vCPUs (AMD EPYC).", "relaxations with a learned potential, and not DFT (103 atoms): 33 s on one shared H100.", "rev-vdW-DF2 relaxation of a slab, 5 runs (96 to 103 atoms): 72 to 527 s each on 16 vCPUs (AMD EPYC, Intel Xeon).", "rev-vdW-DF2 single point on a slab, with a search for lower electronic states, 3 runs (96 to 103 atoms): 88 to 801 s each on 16 vCPUs (AMD EPYC, Intel Xeon).", "r²SCAN+rVV10 single point on a slab, with a search for lower electronic states, 2 runs (96 to 103 atoms): 280 to 897 s each on 16 vCPUs (AMD EPYC, Intel Xeon).", "optB88-vdW single point on a slab, with a search for lower electronic states, 2 runs (96 to 103 atoms): 90 to 127 s each on 16 vCPUs (AMD EPYC, Intel Xeon).", "RPBE single point on a slab, with a search for lower electronic states, 2 runs (96 to 103 atoms): 103 to 201 s each on 16 vCPUs (Intel Xeon).", "rev-vdW-DF2 force constants of an adsorbate by finite differences in the DFT code, 2 runs (103 atoms): 861 to 1,154 s each on 16 vCPUs (Intel Xeon)."]}